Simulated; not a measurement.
{"formula": "KPu2F8", "space_group": "C2/m", "property": "Bader charges", "method": {"name": "r²SCAN+U (U = 1 eV on Pu), with Bader's analysis of the density", "program": "our DFT code", "known_error": "In our tests on over 100 crystals, our DFT code's and VASP's mean charges of an element differed by 0.01 e in the median, and by about 0.3 e at most, in perchlorates, where our DFT code's match a calculation with all the electrons."}, "notes": ["A Bader charge is not an oxidation state: in a salt it's usually smaller, and in an alloy it also counts how the atoms share the space.", "Our own script averages the atoms' charges, and gives any maximum of the density on a bond between two like atoms of a non-metal or metalloid to those atoms.", "Electrons between the atoms, as in an electride, count as an atom's unless the density has a maximum there.", "The values leave out spin–orbit coupling.", "The remaining notes are on the crystal's structure and ground state.", "r²SCAN+U can choose the wrong magnetic order, or give one to a crystal that really has none."], "caution": "The crystal's structure or ground state is in some doubt; see the notes after the results.", "values": {"mean_charges_e": {"K": 0.92, "Pu": 2.62, "F": -0.77}, "mean_basin_volumes_Å3": {"K": 19.3, "Pu": 16.0, "F": 14.4}}, "structure": {"cell": {"a": 7.112, "b": 10.832, "c": 4.388, "beta": 100.28}, "sites": [["K", "2a", 0, 0, 0], ["Pu", "4h", 0, 0.3229, 0.5], ["F", "4g", 0, 0.2564, 0], ["F", "4i", 0.3878, 0, 0.2304], ["F", "8j", 0.192, 0.1452, 0.5784]], "relaxed_in": "r²SCAN+U (U = 1 eV on Pu)", "starting_structure": "a calculated one from the Alexandria database"}, "ground_state": {"method": "r²SCAN+U", "program": "our DFT code", "energy_above_hull_meV_per_atom": 14, "magnetic_order": "ferromagnetic", "kind_of_order_is_decided_in_this_method": false}, "notes_on_the_results": {"notes": ["The remaining notes are on the crystal's structure and ground state.", "The ground state's moments on plutonium are the spins alone, without the orbital moments that spin–orbit coupling brings. The real moments on plutonium, and their order, may be quite different, or they may vanish.", "The magnetic order is undecided, since the lowest states are too close to rank with confidence.", "An order of the f orbitals shifts atoms by up to 0.04 Å, which is averaged out in the structure that is given.", "The ground state's Fermi level lies about 0.1 eV above a gap of about 1.5 eV, with 1 electron between them for every 11 atoms, and less than 0.1 eV below a gap of about 0.7 eV, with 1 hole between them for every 11 atoms.", "The crystal comes out as a metal with its U, which suits insulators: a U favours moments, and an order of charges or orbitals that would open a gap can be missed."]}, "run_times": {"this_property": ["Our DFT code, r²SCAN+U single point with Bader charges (11 atoms, 588 k-points, spin-polarised): 62 s on 16 vCPUs (AMD EPYC)."]}}